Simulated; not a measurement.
{"material": "amorphous Al₇₃La₁₇Hf₁₀ oxynitride with 29% N", "family": "amorphous high-κ oxides", "design": {"base": "Al", "second": "Hf", "second_percent": 10, "third": "La", "third_percent": 17, "fourth": null, "fourth_percent": 0, "nitrogen": 29}, "nominal_atomic_percent": {"Al": 31.01, "Hf": 4.25, "La": 7.22, "N": 16.68, "O": 40.83}, "method": "One cell of this glass, which learned potentials quenched from the melt and DFT then relaxed. One cell's values scatter about the glass's. Springs kept the hot anions from pairing. So fast a quench leaves more disorder than a real glass has, and the composition may really crystallise or unmix. VASP then calculated the cells in r²SCAN+rVV10 at one k-point, without spin. A cell counts as relaxed if no force is over 0.15 eV/Å. A learned potential proposes how the ions follow a strain or a field, and directions in which it slides are pinned. That can leave one cell's modulus a fifth too high. The moduli are Voigt's averages, an upper bound. Neighbours are counted within 1.32 times the cation's usual distance to its three nearest anions, and their means are over the cations. The mean bond length averages each kind of bond's median. The formation energy is from the elements' crystals and molecules, whose runs had their own cutoff and k-meshes, with no correction. The electrons' responses are plain r²SCAN's. The spectrum is of independent electrons on a finer mesh, with the empty bands raised by HSE06's shift. Tauc's line is fitted where α is 30,000 to 200,000 per cm, and no gap is given where it ends well below the cells' lowest transitions. The index is at 633 nm, from ε∞ in a finite field, with that spectrum's dispersion.", "check_against_measurements": {"summary": "Against measurements on dense films and bulk glasses of oxides and oxynitrides, this method's mean error, and its root-mean-square error in a change, were: density 1% low and 5% (45 cases); Young's modulus 18% low and 21% (29 cases); index 1% high and 3% (34 cases); dielectric constant κ 3% low and 37% (76 cases); Tauc gap 13% low and 23% (31 cases, and 1 with no value). Over amorphous materials of all sorts, they were 1% high and 2% for 50 bond lengths, and 1% high and 13% for 53 coordination numbers. No formation energy or thermal conductivity was compared.", "properties": {"density": {"bar": "met", "least_change_taken_as_resolved": "12%"}, "Young's modulus": {"bar": "missed, with an error in a change of 21% (23% among films), against a bar of 11% and 64% for predicting no change", "least_change_taken_as_resolved": "26%"}, "refractive index": {"bar": "missed, with an error in a change of 4.1% among films, against a bar of 3.5% and 19% for predicting no change", "least_change_taken_as_resolved": "7%"}, "dielectric constant κ": {"bar": "missed, with an error in a change of 37% (45% among films), against a bar of 15% and 90% for predicting no change", "least_change_taken_as_resolved": "57%"}, "Tauc gap": {"bar": "missed, with an error in a change of 23%, against a bar of 9% and 39% for predicting no change", "least_change_taken_as_resolved": "26%"}, "mean bond length": {"bar": "missed, with an error in a change of 2.7% among films, against a bar of 2% and 22% for predicting no change", "least_change_taken_as_resolved": "4%"}, "mean coordination number": {"bar": "missed, with an error in a change of 13% (15% among films), against a bar of 10% and 69% for predicting no change", "least_change_taken_as_resolved": "17%"}}}, "atoms_in_the_cell": {"Al": 32, "Hf": 5, "La": 7, "N": 17, "O": 43}, "density_g_per_cm3": 4.691, "youngs_modulus_gpa": 133.92, "mean_coordination": 4.795, "mean_bond_length_angstrom": 2.039, "formation_energy_ev_per_atom": -2.768, "static_dielectric_constant": 13.81, "refractive_index": 1.946, "tauc_gap_ev": 4.423, "bulk_modulus_gpa": 107.866, "shear_modulus_gpa": 51.783, "electronic_dielectric_constant": 3.676, "hse06_gap_between_levels_at_gamma_ev": 4.101, "failures": [], "structure_from_the_learned_potential": {"cubic_cell_side_angstrom": 10.902, "positions_angstrom": {"Al": [[3.406, 9.571, 10.652], [2.729, 0.387, 1.919], [7.189, 5.853, 6.787], [0.063, 5.603, 1.042], [6.726, 9.92, 10.638], [8.69, 1.714, 3.24], [9.099, 6.339, 9.121], [3.14, 10.665, 4.83], [0.324, 0.91, 9.119], [2.826, 10.11, 7.582], [7.505, 4.227, 10.476], [9.668, 10.738, 0.735], [5.525, 7.308, 1.174], [10.871, 6.609, 3.92], [0.263, 2.292, 1.159], [0.281, 0.118, 3.36], [8.987, 9.962, 5.177], [4.771, 5.258, 9.874], [9.418, 7.553, 6.544], [0.053, 8.753, 9.846], [7.324, 10.151, 2.598], [3.06, 5.201, 0.911], [1.569, 8.602, 5.153], [9.327, 8.463, 1.81], [4.936, 1.512, 6.376], [6.665, 3.619, 4.739], [5.386, 1.54, 3.137], [5.652, 4.34, 1.957], [4.23, 8.994, 3.048], [8.236, 5.903, 1.447], [9.077, 9.502, 8.352], [5.906, 3.444, 7.724]], "Hf": [[10.614, 3.642, 9.22], [2.418, 3.683, 6.604], [1.361, 8.336, 1.472], [0.199, 0.887, 6.231], [1.543, 3.425, 3.567]], "La": [[6.981, 7.401, 4.174], [8.035, 1.341, 8.859], [3.689, 5.96, 4.426], [4.388, 2.017, 10.129], [5.611, 8.333, 7.862], [2.044, 6.609, 8.493], [9.717, 3.939, 5.998]], "N": [[0.965, 2.592, 5.492], [10.779, 9.794, 1.989], [10.196, 2.023, 7.85], [0.72, 2.186, 10.333], [8.084, 9.79, 0.993], [6.008, 3.953, 9.461], [4.912, 5.643, 0.78], [6.915, 4.129, 6.442], [1.336, 1.485, 2.494], [1.801, 8.643, 10.291], [9.674, 0.646, 4.426], [9.996, 7.872, 8.354], [3.921, 0.092, 6.385], [1.297, 10.436, 4.835], [10.072, 10.465, 9.758], [3.034, 9.423, 1.763], [9.765, 6.525, 2.376]], "O": [[5.88, 9.539, 3.286], [8.766, 3.1, 10.118], [2.933, 4.466, 2.468], [7.196, 7.249, 1.779], [3.169, 4.452, 10.186], [0.241, 3.96, 1.776], [4.397, 6.648, 8.892], [3.897, 0.547, 3.339], [10.688, 5.48, 10.2], [6.258, 0.702, 10.456], [7.419, 9.66, 8.967], [8.259, 3.192, 4.072], [5.332, 8.776, 0.112], [8.638, 6.18, 5.71], [2.87, 5.636, 6.529], [4.736, 7.345, 2.773], [5.6, 2.147, 4.804], [9.294, 4.925, 8.056], [3.44, 8.89, 4.603], [10.232, 7.923, 0.316], [1.686, 6.313, 1.047], [7.092, 0.963, 2.892], [0.432, 4.999, 4.407], [6.23, 1.662, 7.563], [2.162, 8.555, 6.91], [5.809, 6.788, 6.034], [4.171, 2.937, 7.355], [3.931, 9.828, 8.941], [9.54, 10.416, 6.883], [8.179, 5.884, 10.574], [8.069, 8.69, 6.06], [8.527, 9.177, 3.546], [9.57, 1.463, 1.606], [3.236, 0.456, 0.242], [5.888, 4.818, 3.664], [3.189, 3.712, 4.753], [1.434, 0.282, 7.883], [7.358, 4.337, 1.39], [1.053, 4.41, 7.889], [10.705, 7.809, 5.337], [1.49, 7.509, 3.587], [5.095, 2.663, 1.815], [7.485, 6.826, 8.203]]}}, "structure_relaxed_by_dft": {"cubic_cell_side_angstrom": 10.896, "positions_angstrom": {"Al": [[3.403, 9.572, 10.647], [2.735, 0.396, 1.913], [7.188, 5.85, 6.791], [0.077, 5.604, 1.039], [6.726, 9.904, 10.631], [8.683, 1.72, 3.237], [9.099, 6.344, 9.12], [3.134, 10.662, 4.823], [0.308, 0.904, 9.102], [2.815, 10.1, 7.587], [7.502, 4.224, 10.485], [9.667, 10.735, 0.731], [5.526, 7.298, 1.171], [10.869, 6.613, 3.915], [0.264, 2.291, 1.164], [0.279, 0.118, 3.354], [8.966, 9.971, 5.171], [4.76, 5.233, 9.872], [9.406, 7.562, 6.536], [0.045, 8.755, 9.827], [7.321, 10.144, 2.591], [3.062, 5.185, 0.922], [1.571, 8.599, 5.149], [9.307, 8.451, 1.8], [4.93, 1.512, 6.366], [6.667, 3.619, 4.743], [5.384, 1.535, 3.141], [5.649, 4.33, 1.966], [4.222, 8.989, 3.037], [8.241, 5.893, 1.457], [9.058, 9.499, 8.343], [5.914, 3.433, 7.719]], "Hf": [[10.618, 3.64, 9.231], [2.422, 3.683, 6.604], [1.348, 8.34, 1.458], [0.195, 0.885, 6.212], [1.542, 3.418, 3.571]], "La": [[6.963, 7.404, 4.175], [8.037, 1.347, 8.871], [3.692, 5.948, 4.429], [4.388, 1.98, 10.061], [5.601, 8.315, 7.876], [2.016, 6.594, 8.503], [9.727, 3.947, 6.005]], "N": [[0.953, 2.604, 5.484], [10.764, 9.787, 1.989], [10.194, 2.033, 7.839], [0.703, 2.162, 10.33], [8.083, 9.782, 0.985], [6.013, 3.938, 9.458], [4.918, 5.623, 0.779], [6.919, 4.127, 6.445], [1.337, 1.489, 2.495], [1.799, 8.655, 10.268], [9.666, 0.65, 4.426], [9.994, 7.876, 8.345], [3.889, 0.111, 6.388], [1.293, 10.429, 4.823], [10.045, 10.462, 9.746], [3.026, 9.425, 1.743], [9.77, 6.527, 2.369]], "O": [[5.876, 9.526, 3.269], [8.771, 3.112, 10.119], [2.942, 4.491, 2.495], [7.202, 7.248, 1.774], [3.164, 4.429, 10.191], [0.252, 3.963, 1.769], [4.376, 6.632, 8.902], [3.9, 0.535, 3.332], [10.705, 5.492, 10.184], [6.244, 0.688, 10.449], [7.401, 9.647, 8.957], [8.263, 3.196, 4.079], [5.333, 8.762, 0.107], [8.617, 6.196, 5.699], [2.86, 5.631, 6.531], [4.731, 7.339, 2.764], [5.607, 2.144, 4.806], [9.298, 4.934, 8.052], [3.437, 8.887, 4.598], [10.24, 7.926, 0.311], [1.702, 6.315, 1.035], [7.089, 0.96, 2.899], [0.449, 5.01, 4.402], [6.241, 1.646, 7.539], [2.165, 8.545, 6.909], [5.795, 6.78, 6.039], [4.172, 2.93, 7.373], [3.937, 9.845, 8.937], [9.527, 10.419, 6.877], [8.194, 5.874, 10.577], [8.048, 8.701, 6.058], [8.529, 9.169, 3.539], [9.569, 1.465, 1.614], [3.227, 0.471, 0.23], [5.896, 4.828, 3.67], [3.196, 3.679, 4.76], [1.415, 0.259, 7.88], [7.357, 4.332, 1.399], [1.055, 4.401, 7.891], [10.705, 7.807, 5.337], [1.491, 7.516, 3.575], [5.092, 2.66, 1.826], [7.486, 6.826, 8.207]]}}, "run_times": ["melt and quench on the learned potential PET-MAD-S 1.6 (with VASP's single points, to correct its pressure), 6 runs (99 to 104 atoms): 6,847 to 7,886 s each on 4 vCPUs (AMD EPYC).", "r²SCAN+rVV10 relaxation in VASP, 6 runs (99 to 104 atoms): 248 to 742 s each on 16 vCPUs (AMD EPYC, Intel Xeon).", "r²SCAN response to a field in VASP, 4 runs (101 to 104 atoms): 1,493 to 2,293 s each on 16 vCPUs (AMD EPYC).", "r²SCAN+rVV10 force constants in VASP, 4 runs (101 to 104 atoms): 491 to 892 s each on 16 vCPUs (AMD EPYC, Intel Xeon).", "r²SCAN+rVV10 elastic constants in VASP, 6 runs (99 to 104 atoms): 1,056 to 2,303 s each on 16 vCPUs (AMD EPYC, Intel Xeon).", "HSE06 levels in VASP, 4 runs (101 to 104 atoms): 118 to 301 s each on 16 vCPUs (AMD EPYC, Intel Xeon).", "r²SCAN optical spectrum in VASP, 4 runs (101 to 104 atoms): 416 to 741 s each on 16 vCPUs (AMD EPYC, Intel Xeon)."]}